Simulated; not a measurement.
{"formula": "RbKPaBr6", "space_group": "P-31c", "property": "refractive index and optical absorption", "method": {"name": "r²SCAN+rVV10 by independent particles, moved to HSE06's gap, without excitons, local fields, phonons or spin–orbit coupling", "program": "dft", "known_error": "We have no test on magnets, and in our tests on 54 other crystals with direct gaps over 1.2 eV, it missed the refractive index measured below the gap by 3% on average."}, "notes": ["Spin–orbit coupling, which is left out, splits a partly filled f shell, and may change the gap and this spectrum markedly.", "The onsets share the error of HSE06's gap. We have no test on such magnets, and in our tests on four magnetic dioxides of actinides HSE06 missed the measured gap by 0.3 eV on average.", "Coordinates of k are in the reciprocal axes of the conventional cell.", "The remaining notes are on the crystal's structure and ground state.", "Few compounds of Pa have been made, so a missing competing phase is likelier than usual.", "A partly filled 5f shell has several states in r²SCAN, and a calculation can end in one that is up to 0.1 eV per atom above the lowest, with another gap and another ranking of the magnetic orders.", "r²SCAN puts the filled 5f levels of protactinium too high and the empty ones too low, so the real gap may be much wider than r²SCAN's, as it was by 1.5 to 2 eV in our tests of three dioxides.", "With spin–orbit coupling a gap in r²SCAN+rVV10 is usually too narrow, so it needn't be nearer the real one than the gap without.", "r²SCAN+rVV10 can choose the wrong magnetic order, or give one to a crystal that really has none."], "caution": "Some of these results are doubtful; see the notes after them.", "values": {"refractive_index_at_long_wavelengths": 1.64, "electronic_permittivity": 2.7, "refractive_index_at_589_nm": 1.67, "refractive_index_at_589_nm_by_polarisation": {"across c": 1.67, "along c": 1.66}, "birefringence_at_long_wavelengths": 0.008, "birefringence_at_589_nm": 0.009, "abbe_number": 39, "onset_of_direct_absorption_at_1_per_μm_eV": 4.78, "onset_above_band_gap_eV": 1.37, "onset_of_direct_absorption_at_10_per_μm_eV": 5.86, "direct_absorption_at_589_nm_per_μm": 0, "efficiency_of_an_ideal_solar_cell_0.5_μm_thick_by_direct_absorption_percent": 0.1}, "structure": {"cell": {"a": 8.044, "c": 13.056}, "sites": [["Rb", "2b", 0, 0, 0], ["K", "2c", "1/3", "2/3", 0.25], ["Pa", "2d", "2/3", "1/3", 0.25], ["Br", "12i", 0.0424, 0.3867, 0.6266]], "relaxed_in": "r²SCAN+rVV10", "starting_structure": "a calculated one from the Alexandria database"}, "ground_state": {"method": "r²SCAN+rVV10", "program": "dft", "energy_above_hull_meV_per_atom": 43, "magnetic_order": "ferromagnetic", "kind_of_order_is_decided_in_this_method": false}, "notes_on_the_results": {"notes": ["Every transition is moved up by 2.12 eV, which makes the least direct gap 3.41 eV, as in HSE06. That is also its band gap.", "The transition across r²SCAN+rVV10's least direct gap, at a point near k = (0.22, 0.22, 0.41), is forbidden or nearly so: its Kane energy 2|p|²/m is under 0.01 eV. The first transition at that point whose mean Kane energy is 1 eV or more lies 3.02 eV higher.", "Direct absorption that is under 1 per μm, but can still matter in a thick piece, begins at the least direct gap of 3.41 eV.", "The polarisations' onsets lie close together: their spread, from where one reaches 1 per μm to where all do, is 0.03 eV.", "Up to 10 eV, the mean ε₂, smoothed by 0.1 eV, has peaks of 0.36 at 4.9 eV, 1.6 at 6.4 eV and 4.7 at 8.0 eV.", "The shift exceeds the gap that it corrects, so the strength of the absorption near the edge is uncertain. Where that absorption is strong, the index is uncertain too, even at long wavelengths. In a magnet one shift for all transitions is crude, and those within an ion's own shell, which colour many such crystals, are missing. With Pa, spin–orbit coupling could lower the edge by anything from almost nothing to about 1.2 eV, and no value from this spectrum is corrected for that. If p, d or f levels of Pa form a band edge, spin–orbit coupling mixes them, which can brighten a weak or forbidden transition, though not one that parity forbids. r²SCAN+rVV10 misplaces the f levels of Pa, so the transitions from or to them are unreliable.", "The remaining notes are on the crystal's structure and ground state.", "The ground state's moments on protactinium are the spins alone, without the orbital moments that spin–orbit coupling brings. The real moments on protactinium, and their order, may be quite different, or they may vanish.", "The magnetic order is undecided, since the lowest states are too close to rank with confidence. The spins lie 8.0 Å or more apart and hardly couple, so they would be paramagnetic at all but the lowest temperatures."]}, "run_times": {"this_property": ["HSE06 single point with band energies (18 atoms, 12 k-points, bands at 3 k-points, spin-polarised): 6.5 min on 16 vCPUs (Intel Xeon).", "HSE06 single point with band energies (18 atoms, 12 k-points, bands at 3 k-points, spin-polarised): 3.7 min on 32 vCPUs (Intel Xeon).", "PBEsol+U single point, 2 runs (18 atoms, 2×2×2 k-mesh, spin-polarised): 24 to 30 s each on 4 vCPUs (Intel Xeon).", "PBEsol+U search for the lowest filling of the orbitals (18 atoms, 2×2×2 k-mesh, spin-polarised, light settings): 79 s on 4 vCPUs (Intel Xeon).", "r²SCAN+rVV10 single point with independent-particle optics, 2 runs (18 atoms, 75 k-points, spin-polarised): 60 s (1 k-point for the optics, 56 empty bands) and 14 min (146 empty bands, k·p interpolation between the k-points) on 16 vCPUs (Intel Xeon).", "Together these used 7.8 vCPU-hours."]}}